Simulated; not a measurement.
{"step": "Zr(CH2)* → Zr* + CH2*", "face": "D0₂₃-ZrAl₃(110)", "about": "Part of a network of reactions for the thermal atomic layer deposition of ZrAl3 on itself. The slab was cut from the crystal at rev-vdW-DF2's lattice (a = 4.007, c = 17.296 Å), and is 8.6 Å thick, with its lowest 57% of atoms held and Al outermost. In rev-vdW-DF2 it had the lowest surface energy of 26 endings of 5 low-index faces that aren't polar, each in its smallest cell, at chemical potentials midway between those of the film's equilibria with its two neighbouring solids. In rev-vdW-DF2's tests of this slab with Cl, CO and an adatom, a finer k-mesh than the energies' moved an energy of adsorption by up to 0.03 eV (1.9%), a wider cell (where the site was the same) by 0.01 eV (0.7%), and more held layers by 0.05 eV (3.6%), where the percentages are of those energies' mean size. The film is taken to be this form of the crystal, though it may grow in another, or be amorphous.", "method": "Plane-wave PAW DFT in our DFT code. rev-vdW-DF2 made the structures and vibrations, from starts that learned potentials proposed, and r²SCAN+rVV10, optB88-vdW and RPBE are single points on those structures. optB88-vdW is close kin to rev-vdW-DF2, so their agreement shows little, and RPBE has no dispersion, so it binds large fragments too weakly. A star marks what is adsorbed. Each fragment is alone in its cell on a clean face, where a film that grows is crowded and rough. Energies are electronic, with no zero-point energy unless they say so. The slab is Al66Zr18, with its lowest 48 atoms held, in a cell of 1.47 nm² by 25 Å, with a dipole correction. Its k-mesh is 2×2 shifted for structures and 3×3 shifted for energies, which are extrapolated from a Gaussian smearing of 0.2 eV. Each energy had a search for lower electronic states. rev-vdW-DF2's also tested for a magnet, and the other methods have spin only where it found one. Wavenumbers are with the slab held still, so by the reduced mass the stretch of a bond to one of its atoms is too low, by up to about half where that atom is much the lighter. Reactants and products are each at their lowest found, and apart, from runs that aren't among those timed here. Atoms count as bonded within 1.22 times the sum of their covalent radii plus 0.1 Å, and hollows of different stacking aren't told apart.", "search": "The learned potential PET-MAD began 18 scans and 40 guesses with the bonds half made, and refined the lowest, which it also tried at 24 other places. Another learned potential climbed from 32 copies of the lowest tops. DFT tried 3 of the lowest paths, and a lower one may exist. Moves between sites and conformers are taken to be faster than the step. One calculator jumped between all these structures, which is the likely cause of any warning on its trajectory's energy.", "known_errors": ["Against 15 barriers of small molecules on Ru, Rh, Ir and NiAl, derived from measurements (three are those of functionals that match molecular beams, one of them RPBE), the mean absolute error was 0.41 eV (46% of the mean size) in rev-vdW-DF2, 0.50 (55%) in r²SCAN+rVV10, 0.35 (39%) in optB88-vdW and 0.16 (18%) in RPBE. On average rev-vdW-DF2 put the 7 from the gas 0.56 eV (77%) too low, the 5 splittings on the surface 0.29 eV (31%) too low and the 3 recombinations 0.28 eV (22%) too high. In rev-vdW-DF2, 29 differences between them of over 0.2 eV (0.87 on average) were 58% off, and 86% had the right sign. So rev-vdW-DF2 missed our pass mark (0.2 eV and 25%, with differences under 50% off and 85% right in sign). RPBE met it. Trends between faces are barely tested. No measured case had a halogen, a precursor or a large ligand, or was on Mo or a silicide.", "In all 26 whole reactions that were checked against tabulated enthalpies (of metal halides, carbonyls and RuO₄), all four methods put the way from the gaseous precursor to the film too far uphill, by a mean 1.6 to 1.9 eV a molecule (47% to 57% of the mean size). Their spread doesn't show this error, and how it's shared among the steps is unknown.", "A random 162 steps were searched again on PET-MAD alone, about three times as hard and from another seed. In rev-vdW-DF2 its top was over 0.1 eV lower (about 14% of a typical barrier) in 24, and that much higher in 11. Only 10 of the lower ones were converged saddles that lead to the products, and those were at most 0.5 eV lower.", "As a test of the program alone, VASP made r²SCAN+rVV10 single points on the same structures for 1099 steps of smaller fragments without spin. Its barriers differed from our DFT code's by a mean 0.004 eV (0.6% of their mean size), and by at most 0.03."], "outcome": "The top is a saddle that was converged on DFT's forces, with a negative curvature along its mode. DFT relaxations from its two sides gave the structures before and after it. Those could stop at 0.05 eV/Å, so either may be a shelf and no true minimum.", "top_above_the_reactants_eV": {"rev-vdW-DF2": 0.91, "r²SCAN+rVV10": 0.89, "optB88-vdW": 0.84, "RPBE": 0.82, "range": "0.09 eV, 10% of their mean size (0.07 eV without RPBE)"}, "reaction_energy_eV": {"rev-vdW-DF2": 0.04, "r²SCAN+rVV10": 0.05, "optB88-vdW": -0.02, "RPBE": -0.09, "range": "0.14 eV, of values near zero (0.07 eV without RPBE)", "signs": "differ, but only by RPBE's"}, "rates": {"about": "By transition-state theory, at kT/h over the highest in free energy of the top and the two sides, with no tunnelling, diffusion or count of equivalent paths. Where two fragments meet, a constant is per site, and is to be multiplied by both coverages. The adsorbate's atoms vibrate harmonically on a rigid slab, with imaginary modes and those under 50 cm⁻¹ raised to that, which understates the entropy of what is loosely bound.", "°C": [200, 300, 400], "forward": {"rev-vdW-DF2_zero_point_change_to_the_top_eV": -0.01, "rev-vdW-DF2_prefactor_over_the_top_at_300_°C_per_s": "6.4e+12", "log10_rate_constant_per_s": {"rev-vdW-DF2": [3.3, 5.0, 6.1], "r²SCAN+rVV10": [3.4, 5.1, 6.3], "optB88-vdW": [4.0, 5.5, 6.6], "RPBE": [4.2, 5.7, 6.8], "range": [0.9, 0.7, 0.7], "range_without_RPBE": [0.7, 0.5, 0.5]}}, "backward": {"rev-vdW-DF2_zero_point_change_to_the_top_eV": -0.04, "rev-vdW-DF2_prefactor_over_the_top_at_300_°C_per_s": "5.5e+12", "log10_rate_constant_per_s": {"rev-vdW-DF2": [3.9, 5.4, 6.6], "r²SCAN+rVV10": [4.1, 5.7, 6.7], "optB88-vdW": [3.9, 5.5, 6.6], "RPBE": [3.3, 5.0, 6.2], "range": [0.8, 0.7, 0.5], "range_without_RPBE": [0.2, 0.3, 0.1]}}}, "in_rev-vdW-DF2": {"apart": {"Zr(CH2)*": "Zr to 5 Al and 2 Zr; C to 2 Al", "Zr*": "Zr to 5 Al and 2 Zr", "CH2*": "C to 2 Al"}, "along_the_path": {"before": {"eV_against_the_top_on_the_structures_mesh": -0.54, "parting_Zr1–C2_Å": 2.4, "bonded": "Zr to 5 Al and 1 Zr; C to 2 Al and 1 Zr"}, "top": {"eV_against_the_top_on_the_structures_mesh": 0.0, "parting_Zr1–C2_Å": 3.81, "bonded": "Zr to 5 Al and 1 Zr; C to 2 Al"}, "after": {"eV_against_the_top_on_the_structures_mesh": -0.26, "parting_Zr1–C2_Å": 4.36, "bonded": "Zr to 5 Al and 1 Zr; C to 2 Al and 1 Zr"}}, "at_the_top": {"bonds_to_the_slab_Å": {"Zr1–Al(s)": [2.67, 2.78, 2.8, 2.83, 2.89], "Zr1–Zr(s)": [3.67], "C2–Al(s)": [2.0, 2.03]}, "own_bonds_Å": {"C2–H3": 1.1, "C2–H4": 1.1}, "bader_charge_e": -0.83, "bader_charges_e": {"Zr1": 0.56, "C2": -1.41, "H3": -0.0, "H4": 0.02}, "work_function_eV": {"clean": 4.21, "with_it": 3.75}, "d_band_centre_of_the_bonded_atoms_when_clean_eV": 1.24, "largest_move_of_a_slab_atom_Å": 0.42, "wavenumbers_cm-1": "99i 108 150 175 365 384 479 676 731 1271 2899 2962", "structure_Å": "Zr1 0.00 0.00 1.13; C2 -3.76 -0.60 1.18; H3 -3.16 -1.26 1.84; H4 -4.37 0.06 1.81; Zr(s) 1.69 1.98 -1.45; Al(s) -0.21 -0.10 -1.53; Al(s) -2.55 0.59 0.05; Al(s) -0.71 2.52 0.14; Al(s) 0.30 -2.57 -0.16; Al(s) 2.37 -0.60 -0.20; Al(s) -4.93 -1.78 0.06"}}, "run_times": ["a search for a fragment's poses with the learned potential PET-MAD (88 atoms): 174 s on 16 vCPUs (Intel Xeon).", "a search for a step's saddles with the learned potential PET-MAD (88 atoms): 1,090 s on 16 vCPUs (AMD EPYC).", "rev-vdW-DF2 search for a saddle and its ends in our DFT code, with the learned potential PET-MAD choosing the steps, 2 runs (88 atoms): 314 to 1,442 s each on 16 vCPUs (AMD EPYC, Intel Xeon).", "rev-vdW-DF2 relaxation of a slab in our DFT code (84 atoms): 34 s on 16 vCPUs (Intel Xeon).", "rev-vdW-DF2 single point on a slab in our DFT code, with a search for lower electronic states, 3 runs (84 to 88 atoms): 63 to 586 s each on 16 vCPUs (AMD EPYC, Intel Xeon).", "r²SCAN+rVV10 single point on a slab in our DFT code, with a search for lower electronic states, 2 runs (84 to 88 atoms): 99 to 187 s each on 16 vCPUs (AMD EPYC, Intel Xeon).", "optB88-vdW single point on a slab in our DFT code, with a search for lower electronic states, 2 runs (84 to 88 atoms): 56 to 135 s each on 16 vCPUs (AMD EPYC, Intel Xeon).", "RPBE single point on a slab in our DFT code, with a search for lower electronic states, 2 runs (84 to 88 atoms): 31 to 42 s each on 16 vCPUs (AMD EPYC).", "searches for saddles and their ends with a learned potential, and not DFT (88 atoms): 12 s on one shared H100.", "rev-vdW-DF2 force constants of an adsorbate by finite differences in our DFT code (88 atoms): 300 s on 16 vCPUs (AMD EPYC)."]}